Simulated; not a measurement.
{"formula": "Ba2YFe3O8", "space_group": "P4/mmm", "property": "vacancy", "of": {"defect": "Fe vacancy", "site": ["Fe", "2h", 0.5, 0.5, 0.1599], "charge": 0}, "method": {"name": "r²SCAN+U (U = 2.5 eV on Fe) supercell, relaxed in a fixed cell", "program": "dft", "known_error": ""}, "notes": ["It is in an antiferromagnetic supercell of 112 atoms that repeats every 11.1 Å.", "With a U, the energy of elemental Fe has a shift that is fitted to measured formation enthalpies.", "In the compound the chemical potential of Fe is at most its element's, and wherever it is lower, the vacancy costs less by as much.", "Only the neutral defect was calculated, though in a crystal with a gap a charged one may cost less.", "An element's sites are numbered in the order in which the structure lists them.", "The remaining notes are on the crystal's structure and ground state.", "In our tests on oxides, the gap in r²SCAN with a U missed measured ones by 0.5 eV on average, and was about as often too wide as too narrow.", "r²SCAN+U can choose the wrong magnetic order, or give one to a crystal that really has none."], "structure": {"cell": {"a": 3.924, "c": 11.835}, "sites": [["Ba", "2g", 0, 0, 0.3376], ["Y", "1a", 0, 0, 0], ["Fe", "1d", 0.5, 0.5, 0.5], ["Fe", "2h", 0.5, 0.5, 0.1599], ["O", "2e", 0, 0.5, 0.5], ["O", "2h", 0.5, 0.5, 0.3156], ["O", "4i", 0, 0.5, 0.1173]], "relaxed_in": "r²SCAN+U (U = 2.5 eV on Fe)", "starting_structure": "a calculated one from the Materials Project"}, "values": {"formation_energy_with_its_atom_put_in_its_element_eV": 4.21, "element_as": "Fe's fitted energy", "change_of_net_moment_muB": null}, "ground_state": {"method": "r²SCAN+U", "program": "dft", "energy_above_hull_meV_per_atom": 1, "magnetic_order": "antiferromagnetic"}, "notes_on_the_results": {"notes": ["Of the sites that DFT relaxed, the cheapest is Fe2.", "Relaxing moves the nearest atoms: 5 O by 0.21 to 0.43 Å outwards.", "It has a net moment of 4.40 μB. This cell's electrons don't divide between the spins in whole numbers, as a lone defect's would, so its moment is unsure. The crystal's gap in r²SCAN+U is 1.48 eV, and the vacancy leaves 3.0 holes in the valence band or near it. Electrons or holes crowd the band of so small a cell, and an estimate of that, 0.72 eV, has been taken off the energy. Even so, the vacancy's energy can lie 0.5 eV from a lone one's.", "If Fe's charge in the crystal is +3, as was assumed, its vacancy leaves three holes. A U can hold them on single atoms, so relaxations were started with them on chosen atoms, and with none chosen. In the lowest, they go partly to 1 Fe at 4.0 Å and 1 Fe at 5.6 Å from the empty site. The moment within those atoms' spheres is 3.2 μB, against 3.9 in the crystal. Of the five starts, three ended in that state. The start on 1 Fe at 3.8 Å, 1 Fe at 3.9 Å and 1 Fe at 4.0 Å ended with them partly on 1 Fe at 4.0 Å and 1 Fe at 6.9 Å, 0.50 eV higher, and with a net moment of 2.0 μB in the cell against the lowest's 4.2. The start on 1 Fe at 3.8 Å, 1 Fe at 4.0 Å and 1 Fe at 5.5 Å ended with them partly on 1 Fe at 4.0 Å, 0.08 eV higher, and with a net moment of 2.4 μB in the cell against the lowest's 4.2. No start put a lone hole on a single anion. Other placements may be lower.", "A learned potential (PET-OMat) gave DFT its first guesses, and found no other low minimum by pushing the atoms around this vacancy. Four further starting structures for DFT, on one of the sites, had a new bond between two of the vacancy's anions, or one anion moved into the empty site. One of the second kind gave the lowest form. Such a starting structure might lower another site too. Also relaxed: Fe2 from its first guess, 0.11 eV higher (its largest move is O's 0.39 Å and its shortest new contact is Fe–O at 1.77 Å); Fe2 from a starting structure with bonded anions, 0.53 eV higher, but 0.10 eV lower without our estimates for crowded bands (its largest move is O's 0.39 Å and its shortest new contact is Fe–O at 1.77 Å); Fe1, 1.14 eV higher (its largest move is O's 0.23 Å); Fe2 from a starting structure with bonded anions, 1.63 eV higher."]}, "run_times": {"this_property": ["The learned potential PET-OMat, relaxations of a supercell with a vacancy (111 atoms, 2 defect positions): 3.0 min on 16 vCPUs (AMD EPYC).", "r²SCAN+U relaxation in a fixed cell, 21 runs (9 k-points, spin-polarised): from 95 s (111 atoms, 5 steps) to 31 min (111 atoms, 25 steps) on 16 vCPUs (AMD EPYC), summing to 3.9 h.", "r²SCAN+U single point, 2 runs (28 atoms, spin-polarised): 45 s (36 k-points) and 56 s (48 k-points) on 4 vCPUs (AMD EPYC).", "r²SCAN+U single point, 3 runs (111 atoms, 12 k-points, spin-polarised): 2.3 to 4.0 min each on 16 vCPUs (AMD EPYC), summing to 8.6 min.", "Together these used 66 vCPU-hours.", "Its runs, timed or not, include those on the perfect crystal, but not any shared ones behind its element's energy."]}}